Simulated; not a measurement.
{"formula": "Ba2MgPuO6", "space_group": "Fm-3m", "property": "magnetic ordering temperature, exchange couplings and magnons", "method": {"name": "r²SCAN+U (U = 1 eV on Pu) fit to collinear orders' energies, with a classical Monte Carlo", "program": "The DFT code and UppASD 6.0.2", "known_error": "Our tests had too few crystals with such spins to give its error."}, "notes": ["These values belong to the calculated collinear order, which may well not be the real one, and another order would have others.", "The couplings are from the energies of collinear orders, with the relaxed crystal held. 10 runs were made, in cells of up to 40 atoms. The k-meshes have 16 to 36 points. The order's distortion, which is averaged out of the structure, is left out of these runs too. It lowers the calculated order, so the model can understate that order's stability and its ordering temperature.", "The Curie–Weiss temperature is much rougher than an ordering temperature, and can have the wrong sign where couplings compete.", "With the same couplings, quantum spins S would have mean-field and Curie–Weiss temperatures (S + 1)/S times as large as these classical ones.", "With a U the couplings and magnons may still be too strong. Classical spins order too low, which can hide that in the temperature.", "The remaining notes are on the crystal's structure and ground state.", "With spin–orbit coupling a gap in r²SCAN+U is usually too narrow, so it needn't be nearer the real one than the gap without.", "r²SCAN+U can choose the wrong magnetic order, or give one to a crystal that really has none."], "caution": "Some of these results are doubtful; see the notes after them.", "structure": {"cell": {"a": 8.347}, "sites": [["Ba", "8c", 0.25, 0.25, 0.25], ["Mg", "4a", 0, 0, 0], ["Pu", "4b", 0.5, 0.5, 0.5], ["O", "24e", 0.2527, 0, 0]], "relaxed_in": "r²SCAN+U (U = 1 eV on Pu)", "starting_structure": "a calculated one from the Alexandria database"}, "values": {"neel_temperature_K": null}, "ground_state": {"method": "r²SCAN+U", "program": "dft", "energy_above_hull_meV_per_atom": 0, "magnetic_order": "antiferromagnetic"}, "notes_on_the_results": {"notes": ["Because of the f moments of Pu, none of the figures below is given as a value.", "They are fitted to E = −Σ J e·e over pairs of unit vectors, so a positive J favours parallel spins. There are 2 couplings, out to 8.3 Å, which take in those of longer bonds. The fit misses the energies by 0.01 meV per spin, where those energies span 1.5 meV per spin. The spins are Pu 2.0 μB, by the orders' net moments. Spin–orbit coupling is left out, and the functional describes the f moments of Pu badly, so what follows may be far from the truth.", "The chief couplings in meV, each with the first atom's number of such neighbours and how their spins lie: Pu–Pu −0.18 (12 at 5.90 Å, 67% opposed), −0.01 (6 at 8.35 Å, parallel).", "All of one atom's couplings add up to: Pu +0.65 meV. In such a sum each counts as positive where it favours this order. In the model, parallel spins lie 1.5 meV per spin above this order, with the structure held.", "Cooled in UppASD, the model ends in another collinear order, 0.03 meV per spin below this order. That gain is 7.3% of the cooled state's energy. In that state the Pu–Pu pairs at 5.90 Å that are opposed in this order have a mean cosine of −0.50, and the Pu–Pu pairs at 5.90 Å that are parallel in this order have a mean cosine of 0.00.", "In a classical Monte Carlo (UppASD) the cooled state orders at 0.99 K, against 2.7 K in mean field. That state isn't the collinear order that was calculated. The Curie–Weiss temperature is −8.7 K for these classical spins.", "The remaining notes are on the crystal's structure and ground state.", "The ground state's moments on plutonium are the spins alone, without the orbital moments that spin–orbit coupling brings. The real moments on plutonium, and their order, may be quite different, or they may vanish.", "An order of the f orbitals strains the crystal by up to 0.4%, which is averaged out in the structure that is given."]}, "run_times": {"this_property": ["r²SCAN+U single point, 6 runs (spin-polarised): from 60 s (20 atoms, 32 k-points) to 2.9 min (40 atoms, 16 k-points) on 4 vCPUs (Intel Xeon), summing to 10 min.", "r²SCAN+U single point, 4 runs (40 atoms, 16 k-points, spin-polarised): 20 to 46 s each on 16 vCPUs, summing to 2.0 min.", "UppASD, classical Heisenberg Monte Carlo temperature scan with the model's ground state (2 spins and 18 couplings per cell, supercells of some thousands of spins): 31 s on 16 vCPUs (AMD EPYC).", "Together these used 81 vCPU-minutes."]}}